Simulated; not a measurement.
{"formula": "AgTiPS5", "space_group": "P-1", "property": "one free layer's structure and bands, and the energy to peel it off the crystal", "method": {"name": "r²SCAN+rVV10, with HSE06 for the gap that is marked so", "program": "dft", "known_error": "In our tests its exfoliation energies lay within the wide scatter of measurements for three crystals and 35% under the one measurement for a fourth, the gaps of 11 monolayers were on average a fifth narrower than tunnelling spectra give on a substrate (which itself narrows them), and the ionisation energies of three dichalcogenides were within 0.15 eV of the usual values on a substrate, so that with the narrow gaps their affinities came out 0.4 to 0.6 eV too large, while wide-gap BN's ionisation energy was 1.5 eV too small. Those tests were all without HSE06."}, "notes": ["Energies are for each Å² that the layer has in the crystal.", "Here k is in the reciprocal vectors of the layer's cell.", "The layer's values leave out spin–orbit coupling.", "The shortest contact between the crystal's layers is S–S.", "The layer was relaxed with about 14 Å of vacuum between its images, keeping its symmetry, and wasn't tested for distortions or unstable vibrations. Its cell is converged to about 0.3% by its stress, with any steps made between relaxations in fixed cells.", "The space group and the ground state are the bulk crystal's, as are the sizes of the errors in the later notes, though their warnings about the method hold for the layer too.", "The remaining notes are on the crystal's structure and ground state.", "r²SCAN+rVV10 puts Cu's and Ag's filled d levels too high, so such a compound's gap is typically 0.6 to 1.1 eV too narrow, and can close."], "caution": "Some of these results are doubtful; see the notes after them.", "values": {"exfoliation_energy_meV_per_Å2": 13.9, "exfoliation_energy_meV_per_atom": 47, "layer_band_gap_eV": 1.08, "layer_gap_is_direct": null, "layer_least_direct_gap_eV": 1.1, "layer_least_direct_gap_at": "Γ", "layer_band_gap_hse06_eV": 1.81, "layer_ionisation_energy_eV": 6.35, "layer_electron_affinity_eV": 5.28, "layer_magnetic_order": "none", "layer_thickness_between_outermost_nuclei_Å": 6.38, "layer_strain_when_freed_percent": {"least": -3.0, "greatest": 0.0}, "layer_spacing_in_the_crystal_Å": 6.65, "shortest_contact_between_layers_Å": 3.37}, "structure": {"free_layer": {"layer_group_in_its_standard_setting": "p2/m11", "cell": {"a": 7.166, "b": 14.663, "gamma": 90.0}, "columns": ["element", "x", "y", "height_Å"], "atoms": [["Ag", 0.5, 0.374, -1.821], ["Ag", 0.0, 0.1538, -1.533], ["Ag", 0.0, 0.8462, 1.533], ["Ag", 0.5, 0.626, 1.821], ["Ti", 0.2251, 0.0, 0.0], ["Ti", 0.2729, 0.5, 0.0], ["Ti", 0.7271, 0.5, 0.0], ["Ti", 0.7749, 0.0, 0.0], ["P", 0.0, 0.3933, -2.098], ["P", 0.5, 0.1513, -1.23], ["P", 0.5, 0.8487, 1.23], ["P", 0.0, 0.6067, 2.098], ["S", 0.0, 0.2817, -3.189], ["S", 0.5, 0.2241, -2.876], ["S", 0.2258, 0.4796, -2.415], ["S", 0.7742, 0.4796, -2.415], ["S", 0.5, 0.0143, -1.694], ["S", 0.0, 0.978, -1.662], ["S", 0.5, 0.6057, -0.669], ["S", 0.2773, 0.8349, -0.083], ["S", 0.7227, 0.8349, -0.083], ["S", 0.0, 0.3818, -0.024], ["S", 0.0, 0.6182, 0.024], ["S", 0.2773, 0.1651, 0.083], ["S", 0.7227, 0.1651, 0.083], ["S", 0.5, 0.3943, 0.669], ["S", 0.0, 0.022, 1.662], ["S", 0.5, 0.9857, 1.694], ["S", 0.2258, 0.5204, 2.415], ["S", 0.7742, 0.5204, 2.415], ["S", 0.5, 0.7759, 2.876], ["S", 0.0, 0.7183, 3.189]], "relaxed_in": "r²SCAN+rVV10"}, "bulk_crystal": {"cell": {"a": 7.165, "b": 6.965, "c": 15.12, "alpha": 78.57, "beta": 89.7, "gamma": 77.27}, "sites": [["Ag", "2i", 0.0471, 0.2824, 0.3679], ["Ag", "2i", 0.4467, 0.7542, 0.8471], ["Ti", "2i", 0.2258, 0.4987, 0.5], ["Ti", "2i", 0.2731, 0.5024, -0.0002], ["P", "2i", 0.0648, 0.2019, 0.1395], ["P", "2i", 0.461, 0.6693, 0.6352], ["S", "2i", 0.0024, 0.4855, 0.8853], ["S", "2i", 0.0517, 0.2484, 0.5393], ["S", "2i", 0.0986, 0.0426, 0.2637], ["S", "2i", 0.1486, 0.859, 0.9355], ["S", "2i", 0.273, 0.5259, 0.3375], ["S", "2i", 0.2813, 0.4701, 0.6635], ["S", "2i", 0.3037, 0.1447, 0.0621], ["S", "2i", 0.4111, 0.9104, 0.6885], ["S", "2i", 0.4426, 0.7535, 0.4961], ["S", "2i", 0.4749, 0.6143, 0.0899]], "relaxed_in": "r²SCAN+rVV10", "starting_structure": "a guess, made by putting other elements into another crystal's structure, and relaxing or resizing it with learned potentials"}}, "ground_state": {"method": "r²SCAN+rVV10", "program": "dft", "energy_above_hull_meV_per_atom": 9, "magnetic_order": "none"}, "notes_on_the_results": {"notes": ["The layer's gap comes out indirect, with its valence top at a point near k = (0.35, 0.48) and its conduction bottom at Γ, but by under 0.1 eV, too little for the method to settle.", "In HSE06, by the DFT code, at the same positions and without spin–orbit coupling, the layer's gap is 1.81 eV, direct or nearly so. The crystal's gap in HSE06 is 1.64 eV."]}, "run_times": {"this_property": ["r²SCAN+rVV10 single point, 8 runs (32 atoms): from 22 s to 33 s (both of those: 60 k-points) on 16 vCPUs (AMD EPYC), summing to 3.4 min.", "r²SCAN+rVV10 relaxation in a fixed cell, 7 runs (32 atoms, 10 k-points, cell with vacuum): from 33 s (6 steps) to 51 s (7 steps) on 16 vCPUs (AMD EPYC), summing to 5.2 min.", "r²SCAN+rVV10 single point with band energies, 3 runs (32 atoms, 8 k-points, cell with vacuum): from 37 s (bands at 21 k-points) to 62 s (bands at 48 k-points) on 16 vCPUs (AMD EPYC), summing to 2.5 min.", "HSE06 single point with band energies, 2 runs (32 atoms): 36 s (12 k-points, bands at 4 k-points) and 66 s (4 k-points, bands at 2 k-points, cell with vacuum) on 32 vCPUs (AMD EPYC).", "Together these used 3.9 vCPU-hours."]}}